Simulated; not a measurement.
{"formula": "NaNd2OsO6", "space_group": "P2_1/c", "property": "relaxed structure and formation energy", "method": {"name": "r²SCAN", "program": "our DFT code", "known_error": "On compounds of trivalent lanthanides with 4f in the core in our tests, it missed measured volumes by 1.5% and five formation enthalpies by 0.1 eV per atom on average. Its competing phases and elements may have used any of our builds. Put on one zero, their energies agreed within 0.13 meV per atom in nine of ten, but about one magnetic run in fifty ended in another state."}, "notes": ["A learned potential took the relaxation's first steps, and DFT finished it. No distortion of lower symmetry was looked for, except any that an order of spins or orbitals brings, so the crystal may be unstable against one.", "The values with spin–orbit coupling rest on a further run, with no atom moved and the spins started along c. All the others leave it out.", "The hull is built from a list of measured and predicted phases of these elements, in the same method. Most of those were relaxed by a learned potential and then loosely by DFT, which in a few left the potential's cell as it was.", "A label such as O1 counts that element's sites, in the structure's order.", "The formation energy is relative to bcc Na, double hcp Nd, hcp Os and O₂ molecules.", "Our list of phases has no other structure of this formula, so none was compared.", "Nd is calculated as trivalent, with its 4f electrons held in the core, so their moment and levels are left out. Its PAW file is pslibrary's, regenerated with an added f projector that was set by agreement with VASP.", "Holding 4f in the core leaves false steps in formation energy from one lanthanide to the next. In our tests against measurement, and relative to La₂O₃, the sesquioxides in plain r²SCAN are bound too weakly by 0.4 eV for each Pr, 0.25 for Nd and 0.1 for Sm, and too strongly by up to 0.1 for Tb to Er and 0.2 for Tm. Gd's and Lu's, with 4f in the valence, are 0.15 and 0.2 too weak on that scale. The steps are smaller in alloys. The energy above the hull mostly cancels these steps. A frozen 4f shell overstates the lanthanides' contraction. In our r²SCAN tests against measured cells, insulators' volumes were typically 2% too large with Pr or Nd and 1 to 2% too small with Dy to Tm, against 0.5% too large with Y, La or Lu.", "With spin–orbit coupling a gap in r²SCAN is usually too narrow, so it needn't be nearer the real one than the gap without.", "Its values with spin–orbit coupling are our DFT code's without it, plus the changes that VASP finds in r²SCAN, since our DFT code can't add it with our PAW files that hold 4f electrons in the core.", "The magnetic orders were compared without spin–orbit coupling, which is strong on Os, and can change which is lowest.", "r²SCAN can choose the wrong magnetic order, or give one to a crystal that really has none."], "caution": "Some of these results are doubtful; see the notes after them.", "values": {"formation_energy_eV_per_atom": -2.602, "energy_above_hull_meV_per_atom": 0, "band_gap_eV": 1.45, "gap_is_direct": false, "least_direct_gap_eV": 1.5, "density_g_per_cm3": 7.62, "volume_Å3_per_atom": 13.03, "magnetic_order_without_4f_moments": "antiferromagnetic", "kind_of_order_is_decided_in_this_method": true, "net_moment_without_4f_moments_μB_per_formula_unit": 0.0, "formation_energy_with_spin_orbit_eV_per_atom": -2.594, "band_gap_with_spin_orbit_eV": 1.33, "dimensions_of_bonding": 3, "is_polar": false, "nearest_neighbours_Å": {"Os–O": 1.96, "Na–O": 2.26, "Nd–O": 2.34}, "neighbours": {"Na": "6 O (2 at 2.26, 2 at 2.28 and 2 at 2.31 Å) [NaO₆ octahedron, angles 85 to 95°]", "Nd": "8 O at 2.34 to 2.90 Å [1 more O at 3.37 Å]", "Os": "6 O (4 at 1.96 and 2 at 1.98 Å) [OsO₆ octahedron]", "O1": "1 Os at 1.96 Å, 1 Na at 2.28 Å and 3 Nd (1 at 2.38, 1 at 2.64 and 1 at 2.74 Å)", "O2": "1 Os at 1.98 Å, 1 Na at 2.31 Å and 3 Nd (1 at 2.40, 1 at 2.59 and 1 at 2.90 Å)", "O3": "1 Os at 1.96 Å, 1 Na at 2.26 Å and 2 Nd at 2.34 and 2.39 Å"}, "shortest_distances_of_other_pairs_Å": {"Na–Nd": 3.21, "Nd–Os": 3.25, "Nd–Nd": 3.9, "Na–Os": 3.98}, "lowest_mixture_of_other_formulas": [{"formula": "Nd3OsO7", "space_group": "Pnma", "share_of_atoms": 0.733, "formation_energy_eV_per_atom": -2.93, "structure_is_by_analogy": true}, {"formula": "Na3OsO4", "space_group": "P2/c", "share_of_atoms": 0.267, "formation_energy_eV_per_atom": -1.6, "structure_is_by_analogy": true}], "energy_above_that_mixture_meV_per_atom": -27}, "measured": ["Measured at 294 K: a = 5.516 Å, b = 5.919 Å, c = 9.581 Å and β = 124.16° (Gemmill et al., Inorganic Chemistry, 2005; COD 4300902). The relaxed volume is 0.6% larger. In the measured cell, the relaxed fractional coordinates put every atom within 0.02 Å of its measured place.", "The measured magnetic order is antiferromagnetic, type I for Os, with canted Nd moments, at 4 K, by neutron diffraction, on a powder (Aczel et al., arXiv:1304.6687, 2013). The calculation holds the 4f electrons of Nd in the core, and so leaves out their moments.", "The measured ordered moment of its Nd atoms is 1.6 μB, at 4 K, by neutron diffraction, on a powder (Aczel et al., arXiv:1304.6687, 2013). The calculation holds the 4f electrons of Nd in the core, and so leaves out their moments.", "The measured Néel temperature of its Nd atoms is about 16 K, by neutron diffraction, on a powder (Aczel et al., arXiv:1304.6687, 2013). The calculation holds the 4f electrons of Nd in the core, and so leaves out their moments.", "A real order can be non-collinear, or repeat over a longer distance than any of the few arrangements that are calculated.", "Measured: volume 12.94 Å³/atom (294 K, diffraction)."], "structure": {"cell": {"a": 5.52, "b": 5.935, "c": 9.6, "beta": 124.08}, "sites": [["Na", "2a", 0, 0, 0], ["Nd", "4e", 0.2259, 0.0716, 0.7471], ["Os", "2d", 0.5, 0, 0.5], ["O", "4e", 0.1564, 0.1742, 0.4486], ["O", "4e", 0.2678, 0.7189, 0.433], ["O", "4e", 0.3864, 0.0481, 0.2684]], "relaxed_in": "r²SCAN", "before_relaxation": {"source": "a measured one from the Crystallography Open Database", "space_group": "P2_1/c", "cell": {"a": 5.516, "b": 5.919, "c": 9.581, "beta": 124.16}, "sites": [["Na", "2a", 0, 0, 0], ["Nd", "4e", 0.2275, 0.07, 0.747], ["Os", "2d", 0.5, 0, 0.5], ["O", "4e", 0.1556, 0.1726, 0.4486], ["O", "4e", 0.2693, 0.7195, 0.432], ["O", "4e", 0.3872, 0.0513, 0.2691]]}}, "notes_on_the_results": {"notes": ["Through its 6 O, Na shares faces with 2 Nd, edges with 4 Nd, and corners with 2 Nd and 6 Os. Through its 8 O, Nd shares faces with 1 Na and 1 Os, edges with 2 Na, 4 Nd and 2 Os, and corners with 1 Na, 6 Nd and 1 Os. Through its 6 O, Os shares faces with 2 Nd, edges with 4 Nd, and corners with 6 Na and 2 Nd.", "The relaxed crystal is itself among the listed phases, one from the Materials Project, and the Materials Project or the COD lists a sample in its space group.", "The band gap is indirect, from the zone-boundary point k = (0.5, 0.5, 0) to the zone-boundary point k = (0, 0, 0.5). The least direct gap lies at the zone-boundary point k = (0, 0, 0.5). Here k is in the reciprocal axes of the conventional cell.", "In VASP's r²SCAN, the gap with spin–orbit coupling is 1.38 eV, against 1.50 eV without it. Its band edges weren't searched for again with spin–orbit coupling, so its gap with that may be too wide.", "Without a U, the gap in r²SCAN of a compound with moments on an open d shell can be several times too narrow."]}, "run_times": {"relaxation_and_ground_state": ["Our DFT code, r²SCAN single point, 5 runs (20 atoms): from 11 s (36 k-points, light settings) to 19 s (32 k-points, spin-polarised, light settings) on 4 vCPUs (AMD EPYC), summing to 80 s.", "Our DFT code, r²SCAN single point, 11 runs (spin-polarised): from 11 s (20 atoms, 36 k-points, light settings) to 1.7 min (40 atoms, 80 k-points) on 16 vCPUs (AMD EPYC), summing to 4.6 min.", "Our DFT code, r²SCAN relaxation (20 atoms, 36 k-points, spin-polarised, 5 steps): 11 s on 16 vCPUs (AMD EPYC).", "Our DFT code, r²SCAN single point with band energies, 2 runs (20 atoms, 160 k-points, spin-polarised): 32 s (bands at 37 k-points) and 36 s (bands at 147 k-points) on 16 vCPUs (AMD EPYC)."]}}